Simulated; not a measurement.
{"formula": "Tl3CrNp2S6", "space_group": "C2/m", "property": "band gap", "method": {"name": "HSE06, without phonons or spin–orbit coupling", "program": "dft", "known_error": "We have no test on such magnets, and in our tests on four magnetic dioxides of actinides HSE06 missed the measured gap by 0.3 eV on average."}, "notes": ["Whether the gap is direct is judged in the zone of the magnetic cell, which is twice as large as the crystal's primitive cell and folds its bands.", "Spin–orbit coupling, which is left out, may narrow or close this gap.", "In our tests on 202 insulators with thallium, it took 0.15 eV off the gap in the median, and up to 1.0.", "HSE06 can open a false gap in a magnetic chalcogenide, pnictide or intermetallic compound of V, Cr, Fe, Co or Ni that is really a metal, or make a real gap far too wide: in one of our tests three times the measured one.", "HSE06 with spin–orbit coupling isn't set up here for magnets.", "The remaining notes are on the crystal's structure and ground state.", "A partly filled 5f shell has several states in r²SCAN, and a calculation can end in one that is up to 0.1 eV per atom above the lowest, with another gap and another ranking of the magnetic orders.", "The ground state's moments on neptunium are the spins alone, without the orbital moments that spin–orbit coupling brings. The real moments on neptunium, and their order, may be quite different, or they may vanish.", "r²SCAN puts the filled 5f levels of neptunium too high and the empty ones too low, so the real gap may be much wider than r²SCAN's.", "r²SCAN can choose the wrong magnetic order, or give one to a crystal that really has none."], "caution": "Some of these results are doubtful; see the notes after them.", "structure": {"cell": {"a": 6.855, "b": 11.927, "c": 7.802, "beta": 107.26}, "sites": [["Tl", "2a", 0, 0, 0], ["Tl", "4g", 0, 0.3264, 0], ["Cr", "2d", 0, 0.5, 0.5], ["Np", "4h", 0, 0.1639, 0.5], ["S", "4i", 0.2626, 0, 0.6994], ["S", "8j", 0.2119, 0.3491, 0.6892]], "relaxed_in": "r²SCAN", "starting_structure": "a calculated one from the Alexandria database"}, "values": {"band_gap_eV": 0.89, "gap_type": "indirect", "least_direct_gap_eV": 0.97, "band_gap_with_spin_orbit_eV": null}, "ground_state": {"method": "r²SCAN", "program": "dft", "energy_above_hull_meV_per_atom": 55, "band_gap_eV": 0.21, "band_gap_with_spin_orbit_eV": 0.0, "magnetic_order": "antiferromagnetic"}, "notes_on_the_results": {"notes": ["HSE06's state is the lower of two that were found with the d or f orbitals filled differently, by 12 meV per atom."]}, "run_times": {"this_property": ["HSE06 single point with band energies (24 atoms, 12 k-points, bands at 6 k-points, spin-polarised): 39 min on 16 vCPUs (Intel Xeon).", "HSE06 single point with band energies, 2 runs (24 atoms, 12 k-points, spin-polarised): 12 min (bands at 6 k-points) and 16 min (bands at 7 k-points) on 32 vCPUs (Intel Xeon).", "PBEsol+U single point, 6 runs (24 atoms, 9 k-points, spin-polarised): 18 s to 5.9 min each on 4 vCPUs (Intel Xeon), summing to 8.3 min.", "PBEsol+U search for the lowest filling of the orbitals (24 atoms, 9 k-points, spin-polarised, light settings): 18 min on 4 vCPUs (Intel Xeon).", "Together these used 27 vCPU-hours."]}}